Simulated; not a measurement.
{"material": "amorphous SiZrO₄ on monolayer WSe₂", "family": "amorphous insulators on monolayer channels", "design": {"channel": "WSe2", "host": "Si", "guest": "Zr", "share": 0.5, "nitrogen": 0}, "what": "one periodic stack of amorphous SiZrO₄ and monolayer WSe₂, with two interfaces", "formula": "W12Zr21H8O88Se24Si21", "method": "A stack is periodic, with one perfect trigonal prismatic sheet of 12 formula units between the two faces of a film of the insulator. The film was melted and quenched alone by the learned potential PET-MAD, with every mass set to 25 u, and four hydrogens on each face, which extra anions balance (two H₂O in an oxide). Restraints kept it within 21 Å, the anions apart, and each hydrogen on an anion near its face. That potential, with D3's dispersion, laid the sheet on the film and set the stack's height. Then r²SCAN+rVV10 relaxed its atoms for up to about eight steps at Γ, and r²SCAN at one other k-point lined up the sheet and the film's middle by the potentials at their atoms. The insulator's edges are medians over 6 cells of the glass alone, which PET-MAD quenched and r²SCAN relaxed. They are from PBE0 with 1/ε∞ of exact exchange, in one snapshot of PET-MAD's zero-point and 300 K vibrations. The sheet is cut from the 2H crystal, as r²SCAN+rVV10 relaxes that. Its edges are the free sheet's in HSE06, each moved as spin–orbit coupling moves r²SCAN's. The code is our DFT code, but for the crystal, the spin–orbit shifts and the glass's ε∞, which are VASP's.", "check_against_measurements": {"summary": "This method failed its check, against 20 barriers for holes by photoemission on MoS₂ and WS₂ of one or more layers. A change of insulator was 1.31 eV off (root mean square), where 0.5 was allowed and predicting no change gives 1.28. The values were 1.0 eV off, and the worst, one each of TiO₂ and ZnO, 2.5 eV. Three changes of channel on silica were 0.95 eV off, against 0.57. Six conduction edges by internal photoemission were from 0.4 eV too low to 1.4 eV too high. These figures are from before hydrogen was tethered to the anions in the melt. The channel's gap, which the barrier for electrons subtracts, is unchecked, as are the density, the permittivity and the bonds.", "properties": {}}, "caveats": ["The barriers rest on the dipoles of the film's faces, which the potential and the assumed amount of hydrogen set, and the standard errors leave that out. The potential feels no long-range field, and nothing keeps a film unpolarised. So a stack's barriers are for the film's middle, between faces whose own can differ by 2 eV. An insulator that is grown on a sheet may meet it quite differently, and its screening of the sheet's gap isn't included.", "A stack has a gap if r²SCAN gives it over 0.3 eV at its one k-point. The others are averaged in, and the mean is unsound if they are the majority.", "By our own rule, a cell is partly crystallised if its cations' strongest Bragg peak is over half a perfect crystal's. Glassy ones have 0.15 to 0.4 of it, and some lie between.", "The hybrid's gaps of these glasses can miss those of real films by about 2 eV either way. Silica's is 9.9 eV against a measured 8.9 (Afanas'ev and Stesmans, 2000).", "The quick quench leaves defects in some films, such as molecules of water, or silicon with under four anions."], "against_photoemission": "This very pair wasn't compared. In the check's SiO₂ on multilayer WSe₂, the insulator's conduction edge over the channel's valence edge is 0.41 eV below one group's measured value. This design may miss by another amount.", "this_stack": {"electron_barrier_ev": 0.765, "hole_barrier_ev": 4.782, "r2scan_gap_at_one_k_point_ev": 1.475}, "mean_of_all_stacks": {"electron_barrier_ev": 1.36, "hole_barrier_ev": 4.186, "percent_with_a_gap": 100.0}, "partly_crystallised": false, "strongest_bragg_peak_of_the_cations": 0.197, "closest_pair_across_without_hydrogen": {"atoms": "Se–O", "angstrom": 2.95}, "hydrogens_on_no_anion": 0, "oxygens_with_two_or_more_hydrogens": 1, "silicons_with_under_four_anions": 0, "quench_ps": 14.1, "structure_from_learned_potential": {"lattice_angstrom": [[11.424, 0.0, 0.0], [-5.712, 9.894, 0.0], [0.0, 0.0, 27.134]], "sites_fractional": [["W", 0.1531, 0.6736, 0.049], ["Se", 0.8206, 0.3404, 0.9876], ["Se", 0.82, 0.3412, 0.1104], ["W", 0.3208, 0.0094, 0.0493], ["Se", 0.9875, 0.6739, 0.9873], ["Se", 0.9866, 0.6739, 0.1097], ["W", 0.1533, 0.174, 0.0487], ["Se", 0.8203, 0.841, 0.9872], ["Se", 0.818, 0.84, 0.1085], ["W", 0.3195, 0.5063, 0.0487], ["Se", 0.9867, 0.1744, 0.9874], ["Se", 0.9865, 0.1732, 0.1103], ["W", 0.487, 0.8414, 0.0491], ["Se", 0.1519, 0.5057, 0.9883], ["Se", 0.1537, 0.5071, 0.1103], ["W", 0.4871, 0.3407, 0.0484], ["Se", 0.1532, 0.007, 0.9879], ["Se", 0.1531, 0.0077, 0.1098], ["W", 0.6525, 0.6726, 0.048], ["Se", 0.3201, 0.3402, 0.987], ["Se", 0.3204, 0.3405, 0.11], ["W", 0.82, 0.0084, 0.0485], ["Se", 0.4859, 0.6742, 0.9875], ["Se", 0.4866, 0.6734, 0.1096], ["W", 0.6539, 0.1749, 0.0489], ["Se", 0.3202, 0.8429, 0.9888], ["Se", 0.32, 0.8411, 0.1102], ["W", 0.8201, 0.5071, 0.0486], ["Se", 0.4874, 0.1739, 0.9873], ["Se", 0.4877, 0.1755, 0.1103], ["W", 0.9867, 0.8404, 0.0485], ["Se", 0.6538, 0.5067, 0.9869], ["Se", 0.6534, 0.5075, 0.1096], ["W", 0.9861, 0.3398, 0.0493], ["Se", 0.6529, 0.0077, 0.9877], ["Se", 0.6538, 0.0079, 0.1101], ["O", 0.5077, 0.4471, 0.6706], ["Si", 0.8634, 0.7465, 0.3696], ["Si", 0.2977, 0.6318, 0.5958], ["O", 0.2754, 0.4777, 0.3827], ["O", 0.8984, 0.8895, 0.3975], ["Zr", 0.3032, 0.9744, 0.3506], ["O", 0.4986, 0.3636, 0.8634], ["O", 0.8561, 0.4247, 0.4912], ["O", 0.9964, 0.0661, 0.2853], ["O", 0.9515, 0.3774, 0.3843], ["Zr", 0.0923, 0.0431, 0.4234], ["O", 0.1246, 0.4426, 0.755], ["O", 0.2414, 0.7871, 0.3737], ["O", 0.9854, 0.9103, 0.488], ["O", 0.2564, 0.0402, 0.877], ["O", 0.4765, 0.0253, 0.4014], ["O", 0.4684, 0.233, 0.4439], ["O", 0.5464, 0.1443, 0.7112], ["Zr", 0.628, 0.4249, 0.8045], ["O", 0.9984, 0.2942, 0.2877], ["O", 0.6642, 0.1841, 0.4629], ["O", 0.8652, 0.2506, 0.7221], ["Zr", 0.3166, 0.317, 0.3516], ["O", 0.5333, 0.7785, 0.3547], ["Zr", 0.4666, 0.6433, 0.4071], ["O", 0.0721, 0.372, 0.4943], ["Si", 0.6459, 0.3493, 0.5978], ["O", 0.934, 0.6759, 0.4002], ["O", 0.5082, 0.3766, 0.3273], ["Si", 0.7497, 0.269, 0.5095], ["O", 0.7073, 0.4198, 0.3921], ["Zr", 0.3557, 0.0827, 0.7274], ["Si", 0.9509, 0.1533, 0.3185], ["O", 0.4815, 0.2692, 0.6092], ["O", 0.5065, 0.5001, 0.7703], ["O", 0.4554, 0.2355, 0.782], ["Si", 0.0361, 0.1952, 0.8054], ["O", 0.0309, 0.8183, 0.8409], ["O", 0.9647, 0.2765, 0.8255], ["O", 0.2205, 0.0218, 0.7865], ["O", 0.2205, 0.9468, 0.2845], ["Zr", 0.4891, 0.7121, 0.5168], ["O", 0.8073, 0.5749, 0.8298], ["O", 0.7121, 0.9311, 0.8753], ["O", 0.405, 0.5184, 0.4921], ["O", 0.9622, 0.1173, 0.4728], ["Si", 0.5029, 0.1146, 0.451], ["O", 0.9657, 0.5597, 0.5812], ["O", 0.1694, 0.9431, 0.5578], ["Si", 0.3824, 0.8742, 0.6583], ["O", 0.2, 0.949, 0.4272], ["O", 0.4819, 0.0082, 0.3125], ["Si", 0.1416, 0.3238, 0.6099], ["O", 0.7268, 0.9486, 0.7768], ["Si", 0.9495, 0.1818, 0.7008], ["O", 0.2607, 0.3439, 0.2882], ["O", 0.7915, 0.7897, 0.8245], ["Si", 0.8892, 0.7295, 0.812], ["O", 0.1659, 0.4747, 0.5939], ["O", 0.0585, 0.216, 0.5663], ["O", 0.082, 0.5842, 0.833], ["O", 0.3999, 0.7449, 0.4521], ["O", 0.3836, 0.5604, 0.7099], ["Zr", 0.3631, 0.0671, 0.5589], ["O", 0.0313, 0.166, 0.7468], ["Zr", 0.0682, 0.5491, 0.5247], ["O", 0.2834, 0.7182, 0.6389], ["O", 0.2194, 0.2553, 0.436], ["O", 0.9353, 0.5173, 0.7245], ["Zr", 0.0433, 0.9259, 0.2701], ["Zr", 0.2409, 0.7886, 0.4447], ["O", 0.3401, 0.6535, 0.8126], ["O", 0.701, 0.6352, 0.3626], ["O", 0.9579, 0.0481, 0.832], ["Si", 0.6091, 0.4699, 0.3705], ["Si", 0.862, 0.605, 0.7141], ["Zr", 0.7817, 0.9048, 0.4693], ["O", 0.4105, 0.9776, 0.6123], ["O", 0.8792, 0.6535, 0.657], ["O", 0.9271, 0.7828, 0.3153], ["Si", 0.5244, 0.556, 0.7123], ["O", 0.0783, 0.7343, 0.5005], ["Zr", 0.9647, 0.433, 0.7882], ["Zr", 0.6167, 0.9749, 0.3631], ["O", 0.1076, 0.5761, 0.4461], ["Zr", 0.6786, 0.8893, 0.7079], ["O", 0.445, 0.6511, 0.5882], ["O", 0.0412, 0.1937, 0.3708], ["Zr", 0.3887, 0.339, 0.4768], ["O", 0.7109, 0.5075, 0.5834], ["O", 0.7345, 0.3365, 0.6397], ["O", 0.2893, 0.341, 0.614], ["O", 0.4107, 0.0053, 0.4946], ["O", 0.6703, 0.8747, 0.528], ["O", 0.7897, 0.0766, 0.3274], ["Zr", 0.3023, 0.4924, 0.7752], ["Zr", 0.8936, 0.4917, 0.418], ["Si", 0.2395, 0.6898, 0.8427], ["O", 0.2999, 0.9008, 0.7009], ["O", 0.2038, 0.285, 0.8172], ["Si", 0.1898, 0.9236, 0.8345], ["O", 0.9903, 0.8538, 0.2039], ["Si", 0.0354, 0.838, 0.5277], ["O", 0.7034, 0.982, 0.4257], ["O", 0.2289, 0.1113, 0.3599], ["O", 0.7054, 0.4862, 0.727], ["Zr", 0.1007, 0.366, 0.4169], ["O", 0.0582, 0.2762, 0.6597], ["O", 0.9105, 0.7517, 0.5654], ["Si", 0.9811, 0.2188, 0.5173], ["Si", 0.8682, 0.6183, 0.5988], ["O", 0.2722, 0.6795, 0.54], ["Si", 0.7957, 0.9327, 0.827], ["O", 0.6242, 0.7158, 0.4546], ["O", 0.6522, 0.7043, 0.7037], ["O", 0.6373, 0.2609, 0.5485], ["O", 0.2713, 0.8419, 0.8297], ["O", 0.7263, 0.1733, 0.8771], ["O", 0.3071, 0.1863, 0.6812], ["O", 0.2742, 0.6816, 0.9007], ["O", 0.4873, 0.4608, 0.4071], ["O", 0.9137, 0.7316, 0.7522], ["Zr", 0.7233, 0.3029, 0.7128], ["O", 0.3351, 0.2156, 0.5312], ["Si", 0.3915, 0.3124, 0.6454], ["O", 0.5215, 0.8864, 0.6791], ["O", 0.8446, 0.0353, 0.6779], ["Zr", 0.3325, 0.2123, 0.8374], ["O", 0.7418, 0.3316, 0.7911], ["O", 0.8386, 0.209, 0.5333], ["H", 0.9751, 0.354, 0.3045], ["H", 0.1791, 0.3457, 0.2791], ["H", 0.4707, 0.9939, 0.2775], ["H", 0.9166, 0.8333, 0.1818], ["H", 0.367, 0.7054, 0.9056], ["H", 0.6887, 0.1949, 0.8488], ["H", 0.8203, 0.2118, 0.8664], ["H", 0.6997, 0.0102, 0.8777]]}, "structure_after_r2scan": {"lattice_angstrom": [[11.424, 0.0, 0.0], [-5.712, 9.894, 0.0], [0.0, 0.0, 27.134]], "sites_fractional": [["W", 0.1201, 0.6748, 0.045], ["Se", 0.7867, 0.3419, 0.9833], ["Se", 0.7871, 0.3422, 0.1065], ["W", 0.2872, 0.0105, 0.0453], ["Se", 0.9544, 0.6757, 0.9831], ["Se", 0.9536, 0.6742, 0.1064], ["W", 0.1193, 0.1753, 0.0443], ["Se", 0.7878, 0.8419, 0.9837], ["Se", 0.7872, 0.8422, 0.1065], ["W", 0.2858, 0.5081, 0.0447], ["Se", 0.9516, 0.1747, 0.9828], ["Se", 0.9537, 0.1753, 0.1064], ["W", 0.4532, 0.8422, 0.0457], ["Se", 0.1185, 0.5076, 0.9832], ["Se", 0.12, 0.508, 0.1065], ["W", 0.4541, 0.3424, 0.0446], ["Se", 0.1196, 0.008, 0.9833], ["Se", 0.121, 0.011, 0.1063], ["W", 0.6213, 0.6748, 0.0454], ["Se", 0.2868, 0.3418, 0.9827], ["Se", 0.2865, 0.3416, 0.1059], ["W", 0.7866, 0.0087, 0.045], ["Se", 0.4557, 0.6758, 0.9846], ["Se", 0.4528, 0.6741, 0.1066], ["W", 0.6202, 0.1753, 0.0451], ["Se", 0.2868, 0.8444, 0.9846], ["Se", 0.286, 0.8425, 0.1069], ["W", 0.7872, 0.5088, 0.0448], ["Se", 0.4542, 0.1755, 0.9833], ["Se", 0.4542, 0.1767, 0.1066], ["W", 0.9544, 0.8419, 0.0452], ["Se", 0.6211, 0.5094, 0.9832], ["Se", 0.6204, 0.5077, 0.1066], ["W", 0.9532, 0.3416, 0.0449], ["Se", 0.6186, 0.0075, 0.9838], ["Se", 0.6205, 0.009, 0.1069], ["O", 0.5182, 0.4448, 0.6713], ["Si", 0.8704, 0.747, 0.3702], ["Si", 0.3081, 0.6309, 0.5979], ["O", 0.2883, 0.4791, 0.3843], ["O", 0.9066, 0.8896, 0.3985], ["Zr", 0.307, 0.9701, 0.3503], ["O", 0.5093, 0.3668, 0.8639], ["O", 0.865, 0.4241, 0.4919], ["O", 0.0023, 0.0647, 0.2884], ["O", 0.9615, 0.3791, 0.3857], ["Zr", 0.1003, 0.0419, 0.4243], ["O", 0.1295, 0.4422, 0.7566], ["O", 0.2494, 0.7839, 0.3744], ["O", 0.9945, 0.9083, 0.489], ["O", 0.2674, 0.0412, 0.8777], ["O", 0.479, 0.0172, 0.4042], ["O", 0.4716, 0.2287, 0.4441], ["O", 0.5531, 0.1449, 0.712], ["Zr", 0.6371, 0.4254, 0.8059], ["O", 0.0064, 0.2942, 0.289], ["O", 0.6698, 0.1829, 0.4636], ["O", 0.8685, 0.242, 0.7213], ["Zr", 0.3244, 0.3153, 0.3536], ["O", 0.5427, 0.7797, 0.3563], ["Zr", 0.4793, 0.6441, 0.4083], ["O", 0.0808, 0.3711, 0.4953], ["Si", 0.6543, 0.3464, 0.5993], ["O", 0.9429, 0.6775, 0.4003], ["O", 0.5158, 0.375, 0.3303], ["Si", 0.7579, 0.2687, 0.51], ["O", 0.7171, 0.42, 0.3944], ["Zr", 0.3631, 0.0831, 0.7293], ["Si", 0.9592, 0.1551, 0.3208], ["O", 0.4894, 0.267, 0.6098], ["O", 0.5154, 0.4995, 0.771], ["O", 0.4634, 0.2367, 0.7834], ["Si", 0.0444, 0.1956, 0.8064], ["O", 0.0411, 0.8191, 0.8415], ["O", 0.9717, 0.2767, 0.8256], ["O", 0.2269, 0.0243, 0.7875], ["O", 0.2188, 0.9394, 0.2864], ["Zr", 0.497, 0.7114, 0.5183], ["O", 0.8227, 0.5736, 0.8281], ["O", 0.7173, 0.9267, 0.8745], ["O", 0.4099, 0.5169, 0.4933], ["O", 0.9707, 0.1153, 0.4746], ["Si", 0.5077, 0.1119, 0.4524], ["O", 0.9751, 0.5574, 0.582], ["O", 0.1769, 0.9418, 0.5595], ["Si", 0.3923, 0.8741, 0.6601], ["O", 0.207, 0.9464, 0.4275], ["O", 0.4908, 0.0119, 0.3146], ["Si", 0.1509, 0.323, 0.6111], ["O", 0.7401, 0.9494, 0.7765], ["Si", 0.958, 0.1782, 0.7013], ["O", 0.2669, 0.3403, 0.2907], ["O", 0.801, 0.7877, 0.824], ["Si", 0.9011, 0.7301, 0.812], ["O", 0.1758, 0.4741, 0.5949], ["O", 0.0665, 0.2154, 0.5676], ["O", 0.0967, 0.5872, 0.835], ["O", 0.4101, 0.7441, 0.4533], ["O", 0.3903, 0.5546, 0.7091], ["Zr", 0.3711, 0.0655, 0.5609], ["O", 0.0404, 0.1658, 0.7476], ["Zr", 0.0801, 0.5499, 0.5261], ["O", 0.2936, 0.7174, 0.6408], ["O", 0.2277, 0.2553, 0.4369], ["O", 0.9429, 0.5134, 0.726], ["Zr", 0.0434, 0.9232, 0.2689], ["Zr", 0.253, 0.7906, 0.4451], ["O", 0.3516, 0.6585, 0.8092], ["O", 0.7067, 0.635, 0.3658], ["O", 0.9669, 0.0481, 0.8328], ["Si", 0.6177, 0.4689, 0.3732], ["Si", 0.872, 0.6035, 0.7153], ["Zr", 0.7903, 0.9048, 0.4715], ["O", 0.4198, 0.9749, 0.6132], ["O", 0.8902, 0.6515, 0.6579], ["O", 0.928, 0.7811, 0.3152], ["Si", 0.533, 0.5537, 0.7131], ["O", 0.0887, 0.7337, 0.5015], ["Zr", 0.9732, 0.4369, 0.7917], ["Zr", 0.6241, 0.9752, 0.3653], ["O", 0.1188, 0.5762, 0.4476], ["Zr", 0.6909, 0.8891, 0.7081], ["O", 0.4547, 0.649, 0.5896], ["O", 0.051, 0.1972, 0.3726], ["Zr", 0.3959, 0.3384, 0.4784], ["O", 0.7196, 0.5048, 0.5849], ["O", 0.7424, 0.3329, 0.6411], ["O", 0.299, 0.3405, 0.6146], ["O", 0.4171, 0.0035, 0.4963], ["O", 0.6785, 0.8764, 0.5295], ["O", 0.7982, 0.0791, 0.3307], ["Zr", 0.3079, 0.4919, 0.7749], ["Zr", 0.9049, 0.4946, 0.419], ["Si", 0.2554, 0.6953, 0.8422], ["O", 0.3095, 0.9019, 0.7021], ["O", 0.2122, 0.2861, 0.8178], ["Si", 0.1995, 0.9253, 0.8351], ["O", 0.9788, 0.8505, 0.2045], ["Si", 0.0443, 0.8361, 0.5289], ["O", 0.7109, 0.981, 0.4281], ["O", 0.2361, 0.1104, 0.3614], ["O", 0.7149, 0.4864, 0.7279], ["Zr", 0.1125, 0.3707, 0.4181], ["O", 0.068, 0.2762, 0.6609], ["O", 0.9185, 0.7483, 0.5661], ["Si", 0.9895, 0.2183, 0.5185], ["Si", 0.8772, 0.6156, 0.5999], ["O", 0.2833, 0.6801, 0.5422], ["Si", 0.8054, 0.931, 0.8276], ["O", 0.633, 0.714, 0.4578], ["O", 0.6606, 0.7025, 0.704], ["O", 0.6464, 0.2603, 0.5494], ["O", 0.2824, 0.8457, 0.828], ["O", 0.734, 0.1687, 0.8775], ["O", 0.3146, 0.1847, 0.6818], ["O", 0.2971, 0.6909, 0.8991], ["O", 0.4975, 0.4601, 0.4103], ["O", 0.9268, 0.7333, 0.752], ["Zr", 0.7321, 0.3003, 0.7149], ["O", 0.3432, 0.2131, 0.5319], ["Si", 0.4003, 0.311, 0.6463], ["O", 0.5319, 0.8869, 0.6804], ["O", 0.8586, 0.0311, 0.6772], ["Zr", 0.3414, 0.2143, 0.8399], ["O", 0.7489, 0.329, 0.7921], ["O", 0.8463, 0.2079, 0.5336], ["H", 0.9805, 0.3548, 0.3036], ["H", 0.1897, 0.346, 0.2787], ["H", 0.4902, 0.0075, 0.2792], ["H", 0.9127, 0.8368, 0.1797], ["H", 0.3931, 0.7364, 0.9052], ["H", 0.6914, 0.184, 0.8493], ["H", 0.8285, 0.2126, 0.867], ["H", 0.7075, 0.0074, 0.8779]]}, "definitions": "The barrier for holes is the channel's valence edge less the insulator's, and that for electrons is the insulator's conduction edge less the channel's. By our own rule, the glass's valence edge passes over one filled level for every 20 anions, which in oxides usually puts it 0.2 to 0.7 eV under the highest, and with nitrogen can put it further. Its conduction edge passes over up to as many empty levels that are spread over fewer than ten atoms.", "run_times": ["r²SCAN and HSE06 on the channel in our DFT code, 2 runs (3 to 12 atoms): 24 to 45 s each on 16 vCPUs (AMD EPYC, Intel Xeon).", "melt, quench and vibrations of the glass with PET-MAD, 6 runs (108 atoms): 3,154 to 3,234 s each on 4 vCPUs (AMD EPYC).", "r²SCAN relaxation of the glass in our DFT code, 6 runs (108 atoms): 109 to 678 s each on 16 vCPUs (AMD EPYC, Intel Xeon).", "levels of the glass in our DFT code, once with HSE06 and twice with dielectric-dependent PBE0, 6 runs (108 atoms): 219 to 726 s each on 16 vCPUs (AMD EPYC, Intel Xeon).", "melt and quench of the film with PET-MAD, 16 runs (138 atoms): 2,340 to 4,537 s each on 4 vCPUs (AMD EPYC).", "relaxation of the sheet on the film with PET-MAD and D3, 16 runs (174 atoms): 453 to 1,020 s each on 4 vCPUs (AMD EPYC).", "r²SCAN+rVV10 relaxation of the stack in our DFT code, 15 runs (174 atoms): 90 to 253 s each on 16 vCPUs (AMD EPYC, Intel Xeon).", "r²SCAN+rVV10 relaxation of the stack in our DFT code, with no result as it stopped with an error, 2 runs: 234 to 244 s each on 16 vCPUs (AMD EPYC)."]}